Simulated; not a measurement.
{"material": "amorphous Al₆₅Si₃₅ oxynitride with 25% N", "family": "silicate glasses and oxynitrides", "design": {"base": "Si", "second": "Al", "second_percent": 65, "third": null, "third_percent": 0, "fourth": null, "fourth_percent": 0, "nitrogen": 25}, "nominal_atomic_percent": {"Al": 26.12, "N": 14.96, "O": 44.87, "Si": 14.06}, "method": "One cell of this glass, which learned potentials quenched from the melt and DFT then relaxed. One cell's values scatter about the glass's. Springs kept the hot anions from pairing. So fast a quench leaves more disorder than a real glass has, and the composition may really crystallise or unmix. VASP then calculated the cells in r²SCAN+rVV10 at one k-point, without spin. A cell counts as relaxed if no force is over 0.15 eV/Å. A learned potential proposes how the ions follow a strain or a field, and directions in which it slides are pinned. That can leave one cell's modulus a fifth too high. The moduli are Voigt's averages, an upper bound. Neighbours are counted within 1.32 times the cation's usual distance to its three nearest anions, and their means are over the cations. The mean bond length averages each kind of bond's median. The formation energy is from the elements' crystals and molecules, whose runs had their own cutoff and k-meshes, with no correction. The electrons' responses are plain r²SCAN's. The spectrum is of independent electrons on a finer mesh, with the empty bands raised by HSE06's shift. Tauc's line is fitted where α is 30,000 to 200,000 per cm, and no gap is given where it ends well below the cells' lowest transitions. The index is at 633 nm, from ε∞ in a finite field, with that spectrum's dispersion.", "check_against_measurements": {"summary": "Against measurements on dense films and bulk glasses of oxides and oxynitrides, this method's mean error, and its root-mean-square error in a change, were: density 1% low and 5% (45 cases); Young's modulus 18% low and 21% (29 cases); index 1% high and 3% (34 cases); dielectric constant κ 3% low and 37% (76 cases); Tauc gap 13% low and 23% (31 cases, and 1 with no value). Over amorphous materials of all sorts, they were 1% high and 2% for 50 bond lengths, and 1% high and 13% for 53 coordination numbers. No formation energy or thermal conductivity was compared.", "properties": {"density": {"bar": "met", "least_change_taken_as_resolved": "12%"}, "Young's modulus": {"bar": "missed, with an error in a change of 21% (23% among films), against a bar of 11% and 64% for predicting no change", "least_change_taken_as_resolved": "26%"}, "refractive index": {"bar": "missed, with an error in a change of 4.1% among films, against a bar of 3.5% and 19% for predicting no change", "least_change_taken_as_resolved": "7%"}, "dielectric constant κ": {"bar": "missed, with an error in a change of 37% (45% among films), against a bar of 15% and 90% for predicting no change", "least_change_taken_as_resolved": "45%"}, "Tauc gap": {"bar": "missed, with an error in a change of 23%, against a bar of 9% and 39% for predicting no change", "least_change_taken_as_resolved": "26%"}, "mean bond length": {"bar": "missed, with an error in a change of 2.7% among films, against a bar of 2% and 22% for predicting no change", "least_change_taken_as_resolved": "4%"}, "mean coordination number": {"bar": "missed, with an error in a change of 13% (15% among films), against a bar of 10% and 69% for predicting no change", "least_change_taken_as_resolved": "17%"}}}, "atoms_in_the_cell": {"Al": 27, "N": 15, "O": 46, "Si": 14}, "density_g_per_cm3": 2.899, "youngs_modulus_gpa": 138.929, "mean_coordination": 4.22, "mean_bond_length_angstrom": 1.771, "formation_energy_ev_per_atom": -2.612, "static_dielectric_constant": 7.531, "refractive_index": 1.718, "tauc_gap_ev": 5.4, "bulk_modulus_gpa": 101.916, "shear_modulus_gpa": 54.576, "electronic_dielectric_constant": 2.898, "hse06_gap_between_levels_at_gamma_ev": 4.001, "failures": [], "structure_from_the_learned_potential": {"cubic_cell_side_angstrom": 10.597, "positions_angstrom": {"Al": [[10.273, 3.679, 5.643], [7.362, 1.358, 1.035], [0.691, 6.996, 2.794], [3.47, 8.261, 3.119], [5.833, 4.058, 0.059], [9.882, 1.264, 0.242], [2.405, 4.615, 6.489], [1.645, 1.772, 0.992], [6.762, 4.851, 4.949], [3.436, 2.76, 8.982], [4.068, 5.76, 8.68], [9.105, 7.586, 8.779], [4.338, 9.291, 0.516], [1.317, 0.896, 6.199], [6.449, 6.887, 10.361], [6.205, 2.855, 3.251], [0.705, 2.589, 8.521], [1.669, 9.145, 0.276], [8.082, 9.596, 10.117], [8.599, 7.419, 4.367], [6.431, 8.328, 2.446], [6.653, 6.424, 7.17], [1.251, 6.964, 5.314], [0.174, 10.226, 8.252], [9.057, 6.922, 1.186], [7.295, 3.25, 6.781], [9.767, 5.147, 7.793]], "N": [[2.934, 2.066, 2.145], [9.812, 3.4, 3.853], [9.288, 4.993, 1.222], [4.862, 1.571, 3.615], [4.465, 1.232, 8.709], [8.806, 10.473, 1.01], [1.852, 0.448, 7.854], [7.171, 3.046, 4.893], [10.052, 3.933, 9.138], [5.047, 7.31, 3.067], [10.591, 8.081, 1.469], [8.129, 7.636, 10.335], [5.774, 2.645, 1.269], [0.828, 0.079, 0.944], [1.023, 5.119, 2.657]], "O": [[10.266, 1.137, 9.118], [2.021, 2.369, 9.993], [6.937, 2.099, 7.984], [8.538, 8.939, 5.178], [6.285, 4.741, 6.672], [3.751, 5.468, 7.055], [7.573, 6.305, 5.123], [3.603, 5.082, 2.474], [0.999, 8.783, 9.218], [7.363, 4.569, 9.941], [2.311, 3.372, 7.756], [5.911, 4.673, 3.386], [2.681, 6.732, 9.222], [6.892, 0.44, 10.091], [2.749, 3.414, 4.422], [6.442, 10.006, 8.004], [4.77, 0.205, 1.155], [7.717, 1.927, 2.728], [8.354, 6.42, 7.728], [2.246, 0.959, 4.761], [5.83, 8.368, 0.65], [0.141, 2.638, 1.406], [1.537, 7.665, 6.856], [2.983, 8.532, 1.39], [10.221, 10.015, 3.465], [2.414, 5.65, 4.926], [10.305, 6.942, 4.338], [4.419, 4.16, 9.566], [8.023, 7.499, 2.612], [0.381, 2.352, 6.547], [9.17, 9.354, 8.652], [5.687, 5.662, 0.946], [1.948, 7.752, 3.781], [5.978, 7.872, 6.502], [0.566, 5.065, 6.429], [5.672, 6.551, 8.836], [3.925, 9.74, 3.825], [8.517, 2.462, 0.222], [5.732, 10.435, 5.608], [3.219, 9.697, 9.834], [8.88, 4.013, 6.66], [0.002, 6.615, 8.653], [4.01, 9.445, 7.354], [8.857, 1.017, 4.983], [0.018, 10.213, 6.213], [6.479, 9.932, 3.109]], "Si": [[4.515, 1.615, 1.798], [9.535, 10.147, 4.957], [8.516, 2.319, 4.106], [2.419, 4.789, 3.53], [3.094, 1.905, 3.829], [1.448, 7.385, 8.434], [8.89, 4.039, 10.357], [6.138, 0.889, 8.649], [3.343, 10.533, 8.379], [5.537, 9.349, 6.808], [5.302, 10.494, 4.067], [5.053, 5.78, 2.486], [10.325, 4.057, 2.285], [10.199, 9.784, 1.842]]}}, "structure_relaxed_by_dft": {"cubic_cell_side_angstrom": 10.58, "positions_angstrom": {"Al": [[10.263, 3.666, 5.642], [7.362, 1.349, 1.036], [0.701, 6.986, 2.789], [3.471, 8.261, 3.118], [5.828, 4.054, 0.048], [9.874, 1.254, 0.244], [2.398, 4.615, 6.48], [1.638, 1.772, 0.996], [6.745, 4.834, 4.938], [3.427, 2.756, 8.965], [4.064, 5.757, 8.669], [9.091, 7.574, 8.759], [4.328, 9.271, 0.499], [1.31, 0.886, 6.185], [6.443, 6.875, 10.334], [6.204, 2.863, 3.227], [0.707, 2.579, 8.505], [1.656, 9.117, 0.289], [8.057, 9.577, 10.105], [8.582, 7.403, 4.361], [6.431, 8.332, 2.427], [6.65, 6.407, 7.139], [1.257, 6.976, 5.306], [0.164, 10.208, 8.236], [9.042, 6.907, 1.185], [7.284, 3.235, 6.771], [9.753, 5.136, 7.782]], "N": [[2.929, 2.084, 2.147], [9.8, 3.388, 3.858], [9.261, 4.981, 1.232], [4.861, 1.573, 3.608], [4.452, 1.229, 8.68], [8.786, 10.453, 1.015], [1.843, 0.44, 7.835], [7.148, 3.033, 4.881], [10.052, 3.93, 9.129], [5.051, 7.316, 3.064], [0.0, 8.069, 1.462], [8.125, 7.622, 10.32], [5.773, 2.641, 1.26], [0.824, 0.08, 0.959], [1.018, 5.112, 2.654]], "O": [[10.261, 1.133, 9.109], [2.025, 2.355, 9.98], [6.938, 2.079, 7.972], [8.5, 8.917, 5.178], [6.271, 4.721, 6.662], [3.741, 5.473, 7.043], [7.569, 6.28, 5.122], [3.599, 5.085, 2.471], [0.985, 8.774, 9.216], [7.358, 4.561, 9.92], [2.307, 3.366, 7.741], [5.915, 4.672, 3.365], [2.676, 6.719, 9.224], [6.872, 0.442, 10.087], [2.761, 3.416, 4.43], [6.418, 9.966, 8.017], [4.728, 0.203, 1.15], [7.709, 1.928, 2.717], [8.342, 6.401, 7.716], [2.23, 0.963, 4.744], [5.832, 8.367, 0.634], [0.136, 2.635, 1.417], [1.534, 7.675, 6.85], [2.981, 8.512, 1.387], [10.202, 9.996, 3.471], [2.4, 5.648, 4.922], [10.292, 6.947, 4.334], [4.411, 4.154, 9.547], [8.016, 7.497, 2.608], [0.374, 2.337, 6.545], [9.146, 9.342, 8.637], [5.679, 5.66, 0.936], [1.953, 7.749, 3.779], [5.969, 7.852, 6.476], [0.564, 5.054, 6.427], [5.669, 6.543, 8.809], [3.927, 9.734, 3.834], [8.511, 2.451, 0.221], [5.749, 10.431, 5.606], [3.215, 9.664, 9.801], [8.864, 3.998, 6.654], [0.003, 6.605, 8.63], [3.999, 9.427, 7.318], [8.831, 1.012, 4.983], [0.005, 10.191, 6.209], [6.477, 9.936, 3.087]], "Si": [[4.507, 1.619, 1.788], [9.503, 10.124, 4.96], [8.496, 2.312, 4.104], [2.415, 4.786, 3.528], [3.098, 1.907, 3.826], [1.447, 7.38, 8.429], [8.885, 4.028, 10.341], [6.122, 0.88, 8.642], [3.333, 10.51, 8.353], [5.533, 9.328, 6.791], [5.307, 10.492, 4.063], [5.048, 5.787, 2.479], [10.303, 4.051, 2.292], [10.177, 9.764, 1.848]]}}, "run_times": ["melt and quench on the learned potential PET-MAD-S 1.6 (with VASP's single points, to correct its pressure), 6 runs (97 to 102 atoms): 2,917 to 7,733 s each on 4 vCPUs (AMD EPYC, Intel Xeon).", "r²SCAN+rVV10 relaxation in VASP, 6 runs (97 to 102 atoms): 268 to 480 s each on 16 vCPUs (AMD EPYC).", "r²SCAN response to a field in VASP, 4 runs (97 to 102 atoms): 329 to 1,133 s each on 16 vCPUs (AMD EPYC, Intel Xeon).", "r²SCAN+rVV10 force constants in VASP, 4 runs (97 to 102 atoms): 295 to 865 s each on 16 vCPUs (AMD EPYC, Intel Xeon).", "r²SCAN+rVV10 elastic constants in VASP, 6 runs (97 to 102 atoms): 482 to 789 s each on 16 vCPUs (AMD EPYC, Intel Xeon).", "HSE06 levels in VASP, 4 runs (97 to 102 atoms): 80 to 157 s each on 16 vCPUs (AMD EPYC, Intel Xeon).", "r²SCAN optical spectrum in VASP, 4 runs (97 to 102 atoms): 355 to 899 s each on 16 vCPUs (AMD EPYC)."]}